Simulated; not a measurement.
{"formula": "Zn2SeS", "space_group": "P3m1", "property": "point defect", "of": {"defect": "S vacancy"}, "method": {"name": "DD-RSH-CAM supercell at one k-point, with the atoms held where r²SCAN left them after a search in PBEsol, and corrected for its size", "program": "VASP 6.6.1, with our DFT code for the band gap and the permittivities, and pydefect 0.10.1 for the correction", "known_error": "Seven anion vacancies' levels were 0.2 eV from measured ones on average."}, "notes": ["Charges from +2 to 0 were calculated, in a supercell of 48 atoms whose images lie 10.1 Å apart. There, at one mean-value k-point, away from Γ, VASP relaxed seven defect structures with PBEsol, and then, with r²SCAN, the best at each charge that the defect held. A relaxation stops, often at its first step in the second functional, once it is predicted to gain under 4 meV more in the first or 8 meV in the second, and that gain is counted. One that runs out of steps may have up to 50 meV left. The size correction (after Kumagai and Oba) uses a static permittivity of 8.7 to 9.2 by axis.", "The remaining notes are on the crystal's structure and ground state.", "The gap in r²SCAN is typically 20 to 30% too narrow, by our tests."], "caution": "Some of these results are doubtful; see the notes after them.", "structure": {"cell": {"a": 3.903, "c": 6.411}, "sites": [["Zn", "1a", 0, 0, 0], ["Zn", "1b", "1/3", "2/3", 0.4775], ["Se", "1a", 0, 0, 0.6166], ["S", "1b", "1/3", "2/3", 0.1136]], "relaxed_in": "r²SCAN", "starting_structure": "a calculated one from the Open Quantum Materials Database"}, "values": {"host_band_gap_eV": 3.28, "stable_charges": null, "transition_levels": [{"charges": "+2/0", "above_valence_band_eV": 1.63, "below_conduction_band_eV": 1.65}]}, "ground_state": {"method": "r²SCAN", "program": "our DFT code", "energy_above_hull_meV_per_atom": 16, "magnetic_order": "none"}, "notes_on_the_results": {"notes": ["VASP then ran DD-RSH-CAM on three of the defect's structures and on the perfect cell, with the atoms held. Those are the states that were stable in r²SCAN or might become so, and the hybrid hasn't tested any other charge. The valence-band top is the perfect cell's highest level, moved by r²SCAN's step from its k-point to the true top, and the gap of 3.3 eV is DD-RSH-CAM's by our DFT code. DD-RSH-CAM's share of exact exchange falls from 100% at short range to 17% at long range, which is the inverse of the crystal's electronic permittivity, and is half way between at 0.4 Å.", "The study in r²SCAN has these doubts. A separate search, for the crystal's doping limits, found this defect lower, with a formation energy at the valence-band top of 4.57 eV at a charge of −1 and 6.81 eV at −2. So which charges are stable isn't settled, nor is any level or energy that this undercuts. With the Fermi level at the conduction-band bottom, Se on S's site and a distant vacancy of Se together cost 0.7 eV less, so there this vacancy may turn into such a pair. The hybrid ran only on its structures, so a level beside a charge of −1 and −2 isn't settled here either.", "As the Fermi level rises through the gap, the defect's charge seems to go from +2 to 0. (+2/0) lies 1.63 eV above the valence-band top and 1.65 eV below the conduction-band bottom. It takes more than one electron at once (negative U), and there the charge +1 lies 0.35 eV higher. No negative state was found to be stable in the gap.", "Counting from the valence-band top, the study from r²SCAN's energies, in HSE06's gap of 2.7 eV, has (+2/0) at 1.25 eV. That puts (+2/0) 1.41 eV below HSE06's conduction-band bottom.", "At a charge of +2, its 4 nearest Zn (at first 2.33 to 2.37 Å away) move about 0.65 Å outwards. At a charge of 0, its 4 nearest Zn (at first 2.33 to 2.37 Å away) move by up to 0.4 Å outwards and 0.7 Å inwards.", "At a charge of 0, DD-RSH-CAM leaves a force of 0.7 eV/Å, net of any in the perfect cell, on an atom, so that state might gain up to some tenths of an eV by relaxing.", "No run was made at a negative charge, since the search stops where PBEsol shows no level of the defect's own for more electrons, so such a state isn't ruled out.", "The remaining notes are on the crystal's structure and ground state.", "Another structure of this formula, one from the Materials Project in space group P-4m2, lies 6 meV per atom below the crystal."]}, "run_times": {"this_property": ["Our DFT code, r²SCAN DFPT permittivity and Born charges with their ground state (4 atoms, 240 k-points, further k-points of its own for the field's response): 21 s on 4 vCPUs (AMD EPYC).", "Our DFT code, RPA@r²SCAN dielectric matrix at one q-point with its ground state (4 atoms, 9 k-points, 759 empty bands, 150 eV screening cutoff): 16 s on 4 vCPUs (AMD EPYC).", "Our DFT code, DD-RSH-CAM single point (4 atoms, 144 k-points): 18 s on 16 vCPUs (AMD EPYC).", "Our DFT code, r²SCAN single point (4 atoms, 144 k-points): 4 s on 4 vCPUs (AMD EPYC).", "Our DFT code, HSE06 single point (4 atoms, 144 k-points): 11 s on 16 vCPUs (AMD EPYC).", "Our DFT code, r²SCAN single point with band energies (4 atoms, 288 k-points, bands at 4 k-points): 7 s on 4 vCPUs (AMD EPYC).", "Our DFT code, r²SCAN DFPT Γ-point phonons, permittivity and Born charges with their ground state (4 atoms, 240 k-points, further k-points of its own for the field's response): 36 s on 4 vCPUs (AMD EPYC).", "pydefect, finite-size charge corrections, 8 runs: 3 to 4 s each on 4 vCPUs (AMD EPYC), summing to 27 s.", "Its runs, timed or not, include those on the perfect crystal, and the semilocal search for the defect's structures."]}}